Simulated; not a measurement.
{"title": "A matched pair for the selective deposition of HfO₂: Hf(OtBu)₄, with aniline as the inhibitor, on Cu(111) and on HfO₂", "precursor": "Hf(OtBu)₄ [tetrakis(tert-butoxo)hafnium]", "inhibitor": "aniline", "co-reactant": "H₂O [water]", "series": ["Selective deposition: each precursor, after aniline, on two surfaces. The first is bare Cu(111), and the second is amorphous HfO₂ with 6.7 OH per nm²", "Selective deposition: Hf(OtBu)₄ [tetrakis(tert-butoxo)hafnium], after each inhibitor, on two surfaces. The first is bare Cu(111), and the second is amorphous HfO₂ with 6.7 OH per nm²"], "method": "Plane-wave PAW DFT, on periodic slabs. Learned potentials quenched any glass and proposed the poses and paths, and r²SCAN+rVV10 refined the lowest, so it gives the structures, bond lengths and charges. The other functionals' energies are single points on those structures, with hybrids only where the slab has a gap. A lower pose or path may exist, and only a few sorts of first reaction were searched. On a layer those were up to three sorts at what is left of the surface, and one attack on the inhibitor.", "known_errors": "Such calculations failed our test of whether they predict a measured selectivity. A kinetic rule, which we fixed beforehand, turned their energies into a call of growth on one surface, on the other, or with no selectivity. It was right for 22 of 50 published cases (44%), where always saying “no selectivity” is right for 25. Of the 25 selective cases it got 6 and had 3 backwards, and it called 9 of the other 25 selective. Where all the functionals agreed it was right for 19 of 38. On 24 further cases it got 11, as does that same guess. This tests the slabs, the energies and that rule together, and says nothing of any one energy's accuracy. The simpler comparisons of rates that are given here weren't tested themselves, and neither they nor the methods' agreement should be read as a forecast of whether or where a film grows. Each surface is one small, ideal patch, which is taken to stay as it is. A rate is that of the most reactive site that was found, however scarce, so a face with few such sites can seem as reactive as one with many. Steps, grain boundaries, dirt, later reactions, the precursor's decomposition in the gas and the growth of nuclei are left out, so a ratio of first steps' rates isn't a film's selectivity. This method's transition states missed our check against measurements: r²SCAN+rVV10 put 18 of 19, mostly of small molecules on silicon and metals, lower against the gas than experiments do, and was off by 0.38 eV on average (76% of their mean size, or 3.7 decades in a rate at 250 °C), and rev-vdW-DF2 by 0.30 eV (59%). A second check judged r²SCAN+rVV10's mean errors by pass marks that we fixed beforehand. Its measurements are mostly of small molecules, and its desorptions mostly of weakly bound ones, near 200 K. The 55 free-energy barriers to desorption from metals were 22% off, mostly too high, which passes, but is no better than guessing one value for all (rev-vdW-DF2 was 30% off, mostly too low, and misses). Without Au and Ag r²SCAN+rVV10's error is 32%, which would miss. The 31 on bare oxides and graphite were 18% off, which passes (rev-vdW-DF2 was 29% off, and misses). The 20 prefactors of desorption were 1.5 decades off, mostly too high, which only just passes, but is no better than guessing one value for all. The 16 free-energy barriers to a first reaction on metals were 26% off, mostly too low, which misses (rev-vdW-DF2 was 26% off, mostly too low, and misses). The 14 free-energy barriers to a layer's decomposition on metals were 51% off, mostly too high, which misses, and is no better than guessing one value for all (rev-vdW-DF2 was 50% off, and misses). The worst was four times too high, in a perfect layer that left its fragments no free site, and 3 more layers gave no value. The 10 chances that a precursor reacts at a collision were 4.2 decades off, too high in 8, which misses, and is no better than guessing one value for all (rev-vdW-DF2 was 4.0 decades off, too high in 8, and misses). About half of those references are our estimates from the dose that saturates a face, whereas the calculation is for its best site. The 12 chances that H₂ or CH₄ reacts at a collision with a metal were 1.6 decades off, too high in 12, which passes (rev-vdW-DF2 was 1.0 decades off, too high in 10, and passes). The 43 full layers' densities were 27% off, which misses. On metals the outcome was right for 42 of 43 molecules that react on heating, and 18 of 27 that leave whole, which misses. Another 5 of its slowest cases hadn't ended. No rate was checked for a precursor of Mo, Ru or Hf, on a native oxide, or for any precursor on a layer.", "definitions": "Energies are electronic ones, in eV, with no zero-point term. A binding energy, a top and a reaction energy count from the surface and the molecule apart, and are negative where they lie lower. A reaction's top is its highest saddle, or what stands in for one, and its products may lie higher still. Its barrier is that top above the whole molecule's bound state, as it's given. No barrier was searched between that state and the gas or a path's start, so the desorption barrier is taken as the binding's size. A reaction's values are those of the site where its path was followed, and its product may lie lower at another. A table of the fastest reaction's rates takes each method's own fastest at each temperature. But on a layer each reaction's way in from the gas was followed too, and gives the top where it's the harder step. A layer's loss counts from the intact layer, with any co-reactant apart. It's that of one of the better-held molecules, so a weaker one may go sooner, and the last ones later. A method that has no value for it is given r²SCAN+rVV10's in the fates. Those and the uptakes are a freshly dosed layer's, before any co-reactant. A star marks what is bound to the surface, and ·H a molecule or ligand that has taken up a hydrogen.", "rates": {"about": "Rates are by transition-state theory, from each named method's energies on r²SCAN+rVV10's structures, with a value for each temperature. The spread is the range of the methods' logarithms. rev-vdW-DF2 and optB88-vdW are close kin, so their agreement shows little. Gases are ideal, with their translation, rigid rotation, symmetry number and spin. Calculated vibrations are r²SCAN+rVV10's harmonic ones, of the whole molecule and of the surface's light atoms that it engages. A small imaginary one counts as real, and any under 50 cm⁻¹ is raised to that. Estimated vibrations come from a rule of ours, which turns a gas's rigid motions into soft vibrations and is fitted to calculated ones, so their prefactors are only typical ones. On 919 calculated states, most of them outside that fit, it misses the free energy's thermal part by 12% on average (about 13-fold in a rate at 280 °C), and by far more with bulky ligands, so it's shifted to match a like calculated state where there is one. For a bulky precursor that is bonded or reacting on an insulator's layer, that shift instead comes from fits of ours to how tightly its structure is held, made on about 4,000 calculated states. With each face left out in turn, they miss those states' thermal part by 5% on average (about threefold in a rate at 250 °C). They're less sure in the most crowded states, and at a top that is no saddle. On a conductor's layer the same fits are used, and are less sure, since they were made on insulators. They're corrected there by half of their mean miss on the clean face, for that precursor or else for others. Every site is taken to cover 0.2 nm², to match the calculated one, to ignore its neighbours and to trap each molecule that strikes it while it's empty. Desorption follows from that by detailed balance. “At once” marks a constant over kT/h, about 10¹³ s⁻¹, where this theory fails and no spread is given. A reaction's rate is how fast an unreacted site is converted for good, if that were its only reaction. A product can fall back until its by-product leaves, or until a further step uses it up, which is assumed to take a second. Only the time that a site spends unreacted is counted, so a rate can exceed that step's. A layer's group that leaves as a molecule counts as lost only once it's in the gas. An H atom that splits off an arriving molecule on a metal is assumed not to return. The rate includes the wait for a molecule, so it can't exceed the collisions, and methods that all reach that limit may still differ on the barrier. Tunnelling, other conformers and a weakly bound molecule's free gliding are left out, so the spread isn't the whole error. These are single steps on an ideal face, and not rates of growth.", "celsius": [150, 250, 350], "pressures_Pa": {"precursor": 10, "inhibitor": 100, "co-reactant": 100}}, "surfaces": {"Cu(111)": {"is": "bare Cu(111)", "work_function_eV": {"r²SCAN+rVV10": 4.94}}, "HfO₂": {"is": "amorphous HfO₂ with 6.7 OH per nm²", "note": "This is one patch of 1.2 nm² of one glass, whose sites differ from each other and from other patches'.", "slab's_band_edges_from_the_vacuum_eV": {"r²SCAN+rVV10": {"highest_filled": -5.68, "lowest_empty": -1.39}, "HSE06-D3(BJ)": {"highest_filled": -6.37, "lowest_empty": -1.07}}}}, "precursor_on_the_clean_surfaces": {"Cu(111)": {"cell": "1.48 nm², 108 atoms before the gas, 3×3 k-points and 540 eV", "whole_molecule": {"held_by": "4 bonds between its Hf and the face's Cu and 2 bonds between its O and the face's Cu", "shortest_distances_Å": {"its Hf to the face's Cu": 2.94, "its O to the face's Cu": 2.05}, "its_most_stretched_bond": "Hf–O, by 10%", "bader_charge_of_the_bound_molecule_e": -0.1, "binding_energy_eV": {"r²SCAN+rVV10": -1.62, "rev-vdW-DF2": -0.87, "optB88-vdW": -1.29, "spread": "0.75 eV (46%)"}, "vibrations": "calculated", "desorption": {"log10_prefactor_per_second_at_250_C": 22.0, "log10_rate_constant_per_second": {"r²SCAN+rVV10": [2.8, 6.5, 8.9], "rev-vdW-DF2": [11.7, "at once", "at once"], "optB88-vdW": [6.7, 9.7, 11.6], "spread": [8.9, null, null]}}}, "fastest_reaction_by_r²SCAN+rVV10_at_250_C": {"equation": "Hf(OtBu)₄ → Hf(OtBu)₃* + OtBu*", "doubts": ["Some of these results are doubtful; see the notes after them."], "sort": "scission of its Hf–OtBu bond", "lengths_at_its_top_Å": {"Hf–O, parting": 3.09}, "bader_charge_of_the_gas's_atoms_at_its_end_e": -0.12, "barrier_eV": {"r²SCAN+rVV10": 0.59, "rev-vdW-DF2": 0.52, "optB88-vdW": 0.53, "spread": "0.07 eV (12%)"}, "top_eV": {"r²SCAN+rVV10": -1.03, "rev-vdW-DF2": -0.35, "optB88-vdW": -0.76, "spread": "0.68 eV (66%)"}, "reaction_energy_eV": {"r²SCAN+rVV10": -1.97, "rev-vdW-DF2": -1.26, "optB88-vdW": -1.66, "spread": "0.71 eV (36%)"}, "vibrations": "calculated", "log10_prefactor_per_second_at_250_C": 13.8, "notes_on_the_results": {"doubts": ["By r²SCAN+rVV10 at 250 °C its product mostly falls back, so its rate rests on the assumed further step, and would be higher if that is quicker, as when its parts move apart on the metal or one of them desorbs.", "On its path the molecule comes near its periodic image, so the values include that contact.", "Its reaction energy is that of a lower form of the product, to which no way was calculated."]}}, "log10_rate_of_the_fastest_reaction_per_site_per_second": {"r²SCAN+rVV10": [4.1, 3.0, 0.1], "rev-vdW-DF2": [-1.0, -3.8, -5.7], "optB88-vdW": [3.6, 0.0, -2.5], "spread": [5.1, 6.8, 5.8]}, "other_reactions": [{"equation": "Hf(OtBu)₄ → C₁₆H₃₅HfO₄* + H*, by C–H scission", "doubts": ["Some of these results are doubtful; see the notes after them."], "r²SCAN+rVV10": {"reaction_energy_eV": -1.03}, "notes_on_the_results": {"doubts": ["Its reaction energy is that of a lower form of the product, to which no way was calculated."]}}]}, "HfO₂": {"cell": "2.39 nm², 210 atoms before the gas, 1×1 k-points and 540 eV", "whole_molecule": {"held_by": "2 bonds between its Hf and the face's O, 1 bond between its O and the face's Hf and 3 hydrogen bonds between its O and the face's H", "shortest_distances_Å": {"its Hf to the face's O": 2.16, "its O to the face's Hf": 2.27, "its O to the face's H": 1.61}, "its_most_stretched_bond": "Hf–O, by 17%", "bader_charge_of_the_bound_molecule_e": 0.02, "binding_energy_eV": {"r²SCAN+rVV10": -2.5, "rev-vdW-DF2": -1.85, "optB88-vdW": -2.44, "HSE06-D3(BJ)": -2.52, "ωB97M-V": -2.71, "spread": "0.86 eV (34%)"}, "vibrations": "calculated", "desorption": {"log10_prefactor_per_second_at_250_C": 25.4, "log10_rate_constant_per_second": {"r²SCAN+rVV10": [-3.1, 2.4, 6.1], "rev-vdW-DF2": [4.8, 8.7, 11.4], "optB88-vdW": [-2.4, 3.0, 6.5], "HSE06-D3(BJ)": [-3.2, 2.3, 6.0], "ωB97M-V": [-5.5, 0.4, 4.4], "spread": [10.3, 8.3, 7.0]}}}, "fastest_reaction_by_r²SCAN+rVV10_at_250_C": {"equation": "O–H* + Hf(OtBu)₄ → O–Hf(OtBu)₃* + tBuOH", "sort": "exchange of its OtBu with the face's O–H", "lengths_at_its_top_Å": {"O–H, parting": 1.21, "H–O, forming": 1.22, "Hf–O, forming": 2.18}, "barrier_eV": {"r²SCAN+rVV10": 0.43, "rev-vdW-DF2": 0.34, "optB88-vdW": 0.39, "HSE06-D3(BJ)": 0.38, "ωB97M-V": 0.58, "spread": "0.24 eV (56%)"}, "top_eV": {"r²SCAN+rVV10": -2.08, "optB88-vdW": -2.05, "HSE06-D3(BJ)": -2.13, "ωB97M-V": -2.12}, "reaction_energy_with_the_by_product_in_the_gas_eV": {"r²SCAN+rVV10": -1.41, "rev-vdW-DF2": -1.07, "optB88-vdW": -1.36, "HSE06-D3(BJ)": -1.52, "ωB97M-V": -1.38, "spread": "0.45 eV (32%)"}, "desorption_barrier_of_the_by_product_eV": {"r²SCAN+rVV10": 0.82, "rev-vdW-DF2": 0.6, "optB88-vdW": 0.87, "HSE06-D3(BJ)": 0.81, "ωB97M-V": 0.93, "spread": "0.33 eV (40%)"}, "vibrations": "calculated", "log10_prefactor_per_second_at_250_C": 13.3, "notes_on_the_results": {"doubts": ["A neighbouring proton served, and at the path's end its group hasn't got the reacting group's own in return."]}}, "log10_rate_of_the_fastest_reaction_per_site_per_second": {"r²SCAN+rVV10": [4.1, 4.0, 4.0], "rev-vdW-DF2": [4.1, 4.0, 3.7], "optB88-vdW": [4.1, 4.0, 4.0], "HSE06-D3(BJ)": [4.1, 4.0, 4.0], "ωB97M-V": [4.1, 4.0, 4.0], "spread": [0.0, 0.0, 0.3]}, "other_reactions": [{"equation": "Hf(OtBu)₄ → Hf(OtBu)₃* + OtBu*", "doubts": ["Its top is the highest structure on the lowest way through all that DFT's search calculated, and may be no true saddle.", "Some of these results are doubtful; see the notes after them."], "r²SCAN+rVV10": {"reaction_energy_eV": -1.97}, "notes_on_the_results": {"doubts": ["At 250 °C its product mostly falls back.", "Its reaction energy is that of a lower form of the product, to which no way was calculated."]}}]}}, "inhibitor_on_the_clean_surfaces": {"Cu(111)": {"cell": "0.88 nm², 64 atoms before the gas, 4×4 k-points and 510 eV", "whole_molecule": {"held_by": "1 bond between its N and the face's Cu", "shortest_distances_Å": {"its N to the face's Cu": 2.21}, "bader_charge_of_the_bound_molecule_e": 0.06, "binding_energy_eV": {"r²SCAN+rVV10": -1.18, "rev-vdW-DF2": -0.86, "optB88-vdW": -0.96, "spread": "0.32 eV (27%)"}, "vibrations": "calculated", "desorption": {"log10_prefactor_per_second_at_250_C": 17.2, "log10_rate_constant_per_second": {"r²SCAN+rVV10": [4.3, 6.8, 8.4], "rev-vdW-DF2": [8.1, 9.8, 11.0], "optB88-vdW": [6.9, 8.9, 10.2], "spread": [3.8, 3.0, 2.6]}}}, "fastest_reaction_by_r²SCAN+rVV10_at_250_C": {"equation": "aniline → NHPh* + H*, by N–H scission", "doubts": ["Some of these results are doubtful; see the notes after them."], "sort": "scission of its N–H bond", "lengths_at_its_top_Å": {"N–H, parting": 1.62}, "bader_charge_of_the_gas's_atoms_at_its_end_e": -0.78, "barrier_eV": {"r²SCAN+rVV10": 1.25, "rev-vdW-DF2": 1.4, "optB88-vdW": 1.56, "spread": "0.31 eV (25%)"}, "top_eV": {"r²SCAN+rVV10": 0.07, "rev-vdW-DF2": 0.54, "optB88-vdW": 0.6, "spread": "0.53 eV"}, "reaction_energy_eV": {"r²SCAN+rVV10": -0.78, "rev-vdW-DF2": -0.26, "optB88-vdW": -0.29, "spread": "0.52 eV (67%)"}, "vibrations": "calculated", "log10_prefactor_per_second_at_250_C": 12.5, "notes_on_the_results": {"doubts": ["By r²SCAN+rVV10 at 250 °C its H could return within a second, so its rate holds only if that H is carried off.", "Its reaction energy is that of a lower form of the product, to which no way was calculated."]}}, "log10_rate_of_the_fastest_reaction_per_site_per_second": {"r²SCAN+rVV10": [0.6, 1.4], "rev-vdW-DF2": [-3.9, -3.1, -2.5], "optB88-vdW": [-4.7, -3.7, -3.0]}, "other_reactions": [{"equation": "aniline → C₆H₆N* + H*, by C–H scission", "r²SCAN+rVV10": {"reaction_energy_eV": -0.48}}]}, "HfO₂": {"cell": "1.19 nm², 105 atoms before the gas, 1×1 k-points and 540 eV", "whole_molecule": {"held_by": "1 bond between its N and the face's Hf and 1 hydrogen bond between its H and the face's O", "shortest_distances_Å": {"its N to the face's Hf": 2.45, "its H to the face's O": 1.93}, "bader_charge_of_the_bound_molecule_e": 0.05, "binding_energy_eV": {"r²SCAN+rVV10": -1.4, "rev-vdW-DF2": -1.18, "optB88-vdW": -1.42, "HSE06-D3(BJ)": -1.54}, "vibrations": "calculated", "desorption": {"log10_prefactor_per_second_at_250_C": 18.3, "log10_rate_constant_per_second": {"r²SCAN+rVV10": [3.1, 6.0, 8.0], "rev-vdW-DF2": [5.7, 8.1, 9.7], "optB88-vdW": [2.8, 5.8, 7.8], "HSE06-D3(BJ)": [1.4, 4.7, 6.9], "ωB97M-V": [1.9, 5.1, 7.2], "spread": [4.3, 3.4, 2.8]}}}, "fastest_reaction_by_r²SCAN+rVV10_at_250_C": {"equation": "OH* + aniline → NHPh* + H₂O", "sort": "condensation of its N–H with the face's O–H group", "lengths_at_its_top_Å": {"N–H, parting": 1.44, "H–O, forming": 1.11, "Hf–N, forming": 2.28}, "barrier_eV": {"r²SCAN+rVV10": 1.07, "rev-vdW-DF2": 1.0, "optB88-vdW": 1.08, "HSE06-D3(BJ)": 1.08, "ωB97M-V": 1.2, "spread": "0.20 eV (19%)"}, "top_eV": {"r²SCAN+rVV10": -0.33, "rev-vdW-DF2": -0.18, "optB88-vdW": -0.34, "HSE06-D3(BJ)": -0.45, "ωB97M-V": -0.29, "spread": "0.27 eV (82%)"}, "reaction_energy_with_the_by_product_in_the_gas_eV": {"r²SCAN+rVV10": 0.28, "rev-vdW-DF2": 0.39, "optB88-vdW": 0.29, "HSE06-D3(BJ)": 0.1, "ωB97M-V": 0.25, "spread": "0.29 eV (104%)"}, "desorption_barrier_of_the_by_product_eV": {"r²SCAN+rVV10": 0.63, "rev-vdW-DF2": 0.58, "optB88-vdW": 0.65, "HSE06-D3(BJ)": 0.58, "ωB97M-V": 0.6, "spread": "0.07 eV (11%)"}, "vibrations": "calculated", "log10_prefactor_per_second_at_250_C": 13.2}, "log10_rate_of_the_fastest_reaction_per_site_per_second": {"rev-vdW-DF2": [-0.7, 0.3, 0.8], "optB88-vdW": [-1.9, 1.1], "HSE06-D3(BJ)": [-0.9, 2.4, 3.2], "ωB97M-V": [-2.3, 1.2, 2.0]}, "other_reactions": [{"equation": "aniline → aniline*, which only swaps a proton with the face", "doubts": ["Some of these results are doubtful; see the notes after them."], "r²SCAN+rVV10": {"reaction_energy_eV": -1.37}, "notes_on_the_results": {"doubts": ["At 250 °C its product mostly falls back.", "Its saddle is very loose, or another motion's.", "Bonds other than its own changed too, and the energies include that.", "Its product is the whole molecule again, so its energy is no scission's, and its rate is only that of the swap."]}}]}}, "inhibitor_layers": {"Cu(111)": {"form": "a layer of C₆H₆N from aniline, held by N–Cu bonds (aniline → C₆H₆N* + ½ H₂)", "height_Å": 6.4, "bonds_to_the_face": {"N–Cu": {"for_each_molecule": 2.0, "mean_Å": 2.04}}, "share_of_the_face_hidden_from_above": 1.0, "widest_opening_from_above_Å": 0.1, "widest_opening_with_one_missing_Å": 1.8, "energy_of_adding_the_first_eV": {"r²SCAN+rVV10": -0.46, "rev-vdW-DF2": -0.1, "optB88-vdW": -0.18, "spread": "0.36 eV (78%)"}, "loss_by_H₂O": {"equation": "C₆H₆N* + H₂O → aniline + OH*", "doubts": ["Some of these results are doubtful; see the notes after them."], "top_eV": {"r²SCAN+rVV10": 0.11, "rev-vdW-DF2": 0.24, "optB88-vdW": 0.2, "spread": "0.13 eV (118%)"}, "reaction_energy_with_the_by_product_in_the_gas_eV": {"r²SCAN+rVV10": 0.24, "rev-vdW-DF2": 0.18, "optB88-vdW": 0.34, "spread": "0.16 eV (67%)"}, "the_same_with_the_product_settled_to_a_lower_form_which_the_rates_do_not_use_eV": {"r²SCAN+rVV10": 0.1, "rev-vdW-DF2": 0.03, "optB88-vdW": 0.17, "spread": "0.14 eV (140%)"}, "vibrations": "calculated", "log10_rate_per_molecule_per_second": {"r²SCAN+rVV10": [0.7, 0.9, 1.0], "rev-vdW-DF2": [-0.9, -0.4, 0.0], "optB88-vdW": [-0.5, 0.0, 0.3], "spread": [1.6, 1.0]}, "notes_on_the_results": {"doubts": ["The layer is crowded, in that its weakest molecule gains 0.6 eV less than a lone one in r²SCAN+rVV10. Any one molecule's loss can relieve that, so a fast loss may only thin the layer."]}}, "notes_on_the_results": {"doubts": ["At 200 °C, with the inhibitor at 100 Pa and what it gives off at 0.1 Pa, this layer's free energy is about 1.2 eV a cell above that of the clean face, by r²SCAN+rVV10 and a lone molecule's thermal terms. So it would fill only with more of the inhibitor, or less of that gas."]}}, "HfO₂": {"form": "a layer of C₆H₆N from aniline, held by N–Hf bonds, in place of some of the face's OH (aniline + OH* → C₆H₆N* + H₂O)", "molecules_in_the_cell": 5, "molecules_per_nm2": 4.2, "height_Å": 4.2, "bonds_to_the_face": {"N–Hf": {"for_each_molecule": 1.6, "mean_Å": 2.26}}, "share_of_the_face_hidden_from_above": 0.95, "widest_opening_from_above_Å": 1.2, "widest_opening_with_one_missing_Å": 2.3, "face's_protons_left_in_the_cell": {"O–H": 3}, "energy_of_adding_the_first_eV": {"r²SCAN+rVV10": 0.23, "rev-vdW-DF2": 0.34, "optB88-vdW": 0.24, "HSE06-D3(BJ)": 0.04, "ωB97M-V": 0.19, "spread": "0.30 eV (130%)"}, "loss_by_heat": {"equation": "C₆H₆N* + H* → aniline", "doubts": ["Some of these results are doubtful; see the notes after them."], "top_eV": {"r²SCAN+rVV10": 0.67, "rev-vdW-DF2": 0.63, "optB88-vdW": 0.62, "HSE06-D3(BJ)": 0.66, "ωB97M-V": 0.67, "spread": "0.05 eV (7%)"}, "reaction_energy_with_the_by_product_in_the_gas_eV": {"r²SCAN+rVV10": 1.11, "rev-vdW-DF2": 0.84, "optB88-vdW": 1.06, "HSE06-D3(BJ)": 1.26, "ωB97M-V": 1.13, "spread": "0.42 eV (38%)"}, "vibrations": "calculated and estimated", "log10_rate_per_molecule_per_second": {"r²SCAN+rVV10": [4.8, 6.9], "rev-vdW-DF2": [4.3, 6.7, 8.0], "optB88-vdW": [0.9, 4.2, 6.4], "HSE06-D3(BJ)": [0.2, 3.6, 5.9], "ωB97M-V": [0.3, 3.7, 6.0]}, "notes_on_the_results": {"doubts": ["A stretch of its way has no located saddle, and a higher one may lie there.", "Its top has no imaginary vibration among the atoms that were moved, so it's very flat, or needs more of the face to move.", "The layer is crowded, in that its weakest molecule gains 0.5 eV less than a lone one in r²SCAN+rVV10. Any one molecule's loss can relieve that, so a fast loss may only thin the layer."]}}, "loss_by_H₂O": {"equation": "C₆H₆N* + H₂O → aniline + OH*", "doubts": ["Some of these results are doubtful; see the notes after them."], "top_eV": {"r²SCAN+rVV10": -0.38, "rev-vdW-DF2": -0.27, "optB88-vdW": -0.34, "HSE06-D3(BJ)": -0.22, "ωB97M-V": -0.27, "spread": "0.16 eV (42%)"}, "reaction_energy_with_the_by_product_in_the_gas_eV": {"r²SCAN+rVV10": -0.2, "rev-vdW-DF2": -0.23, "optB88-vdW": -0.03, "HSE06-D3(BJ)": 0.04, "ωB97M-V": -0.04, "spread": "0.27 eV (135%)"}, "vibrations": "calculated", "log10_rate_per_molecule_per_second": {"r²SCAN+rVV10": [4.2, 4.4, 4.0], "rev-vdW-DF2": [3.8, 3.4, 3.1], "optB88-vdW": [4.4, 4.0, 3.7], "HSE06-D3(BJ)": [3.1, 2.9, 2.7], "ωB97M-V": [3.3, 3.4, 3.1]}, "notes_on_the_results": {"doubts": ["A stretch of its way has no located saddle, and a higher one may lie there.", "One of its bonds parts where no saddle was located, so its saddle is that of another stage.", "The layer is crowded, in that its weakest molecule gains 0.5 eV less than a lone one in r²SCAN+rVV10. Any one molecule's loss can relieve that, so a fast loss may only thin the layer."]}}, "notes_on_the_results": {"doubts": ["At 200 °C, with the inhibitor at 100 Pa and what it gives off at 0.1 Pa, this layer's free energy is about 1.2 eV a cell above that of the clean face, by r²SCAN+rVV10 and a lone molecule's thermal terms. So it would fill only with more of the inhibitor, or less of that gas."]}}}, "precursor_on_a_full_layer": {"Cu(111)": {"note": "These take the layer as given, though r²SCAN+rVV10 doesn't show it to stay at 350 °C.", "cell": "1.48 nm², with 212 atoms in the slab and its layer, 2×2 k-points and a cutoff of 540 eV", "not_searched": ["The products of scission of its Hf–OtBu bond didn't keep their bonds as DFT relaxed them."], "whole_molecule": {"held_by": "no bond or hydrogen bond, going by distances", "shortest_distances_Å": {"its H to an inhibitor's H": 2.22}, "height_of_its_Hf_above_the_undisturbed_layer's_highest_heavy_atom_Å": 4.6, "bader_charge_of_the_bound_molecule_e": 0.0, "binding_energy_eV": {"r²SCAN+rVV10": -0.72, "rev-vdW-DF2": -0.64, "optB88-vdW": -1.02, "spread": "0.38 eV (53%)"}, "vibrations": "estimated", "desorption": {"log10_rate_constant_per_second": {"r²SCAN+rVV10": ["at once", "at once", "at once"], "rev-vdW-DF2": ["at once", "at once", "at once"], "optB88-vdW": [10.0, 12.1, "at once"]}}}, "fastest_reaction_by_r²SCAN+rVV10_at_250_C": {"equation": "[C₆H₆N]* + Hf(OtBu)₄ → OtBu* + [C₆H₆N]Hf(OtBu)₃, where the inhibitor's group is in square brackets", "doubts": ["Some of these results are doubtful; see the notes after them."], "sort": "an attack at the N that anchors the inhibitor, with a ligand going to the face's Cu", "lengths_at_its_top_Å": {"Hf–O, parting": 3.61, "Hf–N, forming": 2.17}, "vibrations": "estimated", "log10_prefactor_per_second_at_250_C": 12.5, "notes_on_the_results": {"doubts": ["Its saddle wasn't followed down to the reactants and the products.", "The surface without what leaves was built afresh from the undisturbed layer, which gave a lower form than the search's own. No path to that form was searched.", "The search drew one of the face's own Cu atoms 7.0 Å up, and the energies include that. No barrier to that was calculated.", "The search drew one of the face's own Cu atoms 8.2 Å up in the products, and the energies include that. No barrier to that was calculated."]}}, "log10_rate_of_the_fastest_reaction_per_site_per_second": {"r²SCAN+rVV10": [-28.2, -23.7, -20.6], "rev-vdW-DF2": [-22.8, -19.3, -16.9], "optB88-vdW": [-20.3, -16.5, -13.7], "spread": [7.9, 7.2, 6.9]}}, "HfO₂": {"note": "These take the layer as given, though r²SCAN+rVV10 doesn't show it to stay at 150 or 250 or 350 °C.", "cell": "1.19 nm², with 160 atoms in the slab and its layer, 1×1 k-points and a cutoff of 540 eV", "doubts": ["Some of these results are doubtful; see the notes after them."], "not_searched": ["The clean face's reaction Hf(OtBu)₄ → Hf(OtBu)₃* + OtBu* wasn't searched here."], "whole_molecule": {"held_by": "no bond or hydrogen bond, going by distances", "shortest_distances_Å": {"its Hf to an inhibitor's H": 3.35}, "bader_charge_of_the_bound_molecule_e": 0.0, "binding_energy_eV": {"r²SCAN+rVV10": -1.03, "rev-vdW-DF2": -0.88, "optB88-vdW": -1.42, "HSE06-D3(BJ)": -1.08, "ωB97M-V": -1.2, "spread": "0.54 eV (52%)"}, "vibrations": "estimated", "desorption": {"log10_prefactor_per_second_at_250_C": 20.8, "log10_rate_constant_per_second": {"r²SCAN+rVV10": [9.9, 12.0, "at once"], "rev-vdW-DF2": [11.6, "at once", "at once"], "optB88-vdW": [5.3, 8.3, 10.3], "HSE06-D3(BJ)": [9.2, 11.5, 13.0], "ωB97M-V": [7.8, 10.3, 12.0], "spread": [6.3, null, null]}}}, "fastest_reaction_by_r²SCAN+rVV10_at_250_C": {"equation": "O–H* + Hf(OtBu)₄ → O–Hf(OtBu)₃* + tBuOH", "doubts": ["Some of these results are doubtful; see the notes after them."], "sort": "exchange of its OtBu with the face's O–H", "lengths_at_its_top_Å": {"O–H, parting": 1.24, "H–O, forming": 1.2, "Hf–O, forming": 2.49}, "vibrations": "estimated", "log10_prefactor_per_second_at_250_C": 9.6, "notes_on_the_results": {"doubts": ["Its saddle wasn't followed down to the reactants and the products.", "The search drew one of the face's own O atoms 2.8 Å up, and the energies include that. No barrier to that was calculated.", "The search drew one of the face's own O atoms 2.9 Å up in the products, and the energies include that. No barrier to that was calculated.", "Other bonds changed too, or an inhibitor was pushed up, and the energies include that."]}}, "log10_rate_of_the_fastest_reaction_per_site_per_second": {"r²SCAN+rVV10": [-24.1, -20.9, -18.7], "rev-vdW-DF2": [-26.2, -22.6, -20.2], "optB88-vdW": [-17.7, -15.7, -14.4], "HSE06-D3(BJ)": [-26.3, -22.7, -20.2], "ωB97M-V": [-21.3, -18.7, -16.9], "spread": [8.6, 7.0, 5.8]}, "notes_on_the_results": {"doubts": ["The bound precursor comes within 2.4 Å of its periodic image, so its energy includes that contact."]}}}, "precursor_on_a_layer_with_one_molecule_missing": {"Cu(111)": {"note": "These take the layer as given, though r²SCAN+rVV10 doesn't show it to stay at 350 °C.", "cell": "1.48 nm², with 199 atoms in the slab and its layer, 2×2 k-points and a cutoff of 540 eV", "whole_molecule": {"held_by": "no bond or hydrogen bond, going by distances", "shortest_distances_Å": {"its O to an inhibitor's H": 2.51}, "height_of_its_Hf_above_the_undisturbed_layer's_highest_heavy_atom_Å": 3.9, "bader_charge_of_the_bound_molecule_e": 0.0, "binding_energy_eV": {"r²SCAN+rVV10": -0.84, "rev-vdW-DF2": -0.73, "optB88-vdW": -1.17, "spread": "0.44 eV (52%)"}, "vibrations": "estimated", "desorption": {"log10_rate_constant_per_second": {"r²SCAN+rVV10": [12.2, "at once", "at once"], "rev-vdW-DF2": ["at once", "at once", "at once"], "optB88-vdW": [8.2, 10.6, 12.3]}}}, "fastest_reaction_by_r²SCAN+rVV10_at_250_C": {"equation": "[C₆H₆N]* + Hf(OtBu)₄ → OtBu* + [C₆H₆N]Hf(OtBu)₃, where the inhibitor's group is in square brackets", "doubts": ["Its way in between the inhibitors wasn't followed all the way from the gas, and may have a higher point.", "Some of these results are doubtful; see the notes after them."], "sort": "an attack at the N that anchors the inhibitor, with a ligand going to the face's Cu", "lengths_at_its_top_Å": {"Hf–O, parting": 3.71, "Hf–N, forming": 2.17}, "vibrations": "estimated", "log10_prefactor_per_second_at_250_C": 12.1, "notes_on_the_results": {"doubts": ["The precursor reacts much more slowly here than on the full layer. That layer's easiest path was tried here too, less the missing molecule, and did worse than there. A real gap has full layer around it, so this doesn't show that it blocks better.", "Its saddle wasn't followed down to the reactants and the products.", "Its product is a lower form that another search met, perhaps at another place, and no path to that form was searched.", "The surface without what leaves was built afresh from the undisturbed layer, which gave a lower form than the search's own. No path to that form was searched.", "The search drew one of the face's own Cu atoms 5.7 Å up, and the energies include that. No barrier to that was calculated.", "The search drew one of the face's own Cu atoms 7.3 Å up in the products, and the energies include that. No barrier to that was calculated."]}}, "log10_rate_of_the_fastest_reaction_per_site_per_second": {"r²SCAN+rVV10": [-32.3, -27.2, -23.6], "rev-vdW-DF2": [-29.0, -24.4, -21.3], "optB88-vdW": [-21.2, -18.1, -16.0], "spread": [11.1, 9.1, 7.6]}, "other_reactions": [{"equation": "Hf(OtBu)₄ → C₁₆H₃₅HfO₄* + H*, by C–H scission", "r²SCAN+rVV10": {"reaction_energy_eV": 1.71}, "notes_on_the_results": {"doubts": ["The precursor reacts much more slowly here than on the full layer. That layer's easiest path was tried here too, less the missing molecule, and did worse than there. A real gap has full layer around it, so this doesn't show that it blocks better."]}}]}, "HfO₂": {"note": "These take the layer as given, though r²SCAN+rVV10 doesn't show it to stay at 150 or 250 or 350 °C.", "cell": "1.19 nm², with 149 atoms in the slab and its layer, 1×1 k-points and a cutoff of 540 eV", "doubts": ["Some of these results are doubtful; see the notes after them."], "not_searched": ["The clean face's reaction Hf(OtBu)₄ → Hf(OtBu)₃* + OtBu* wasn't searched here."], "whole_molecule": {"held_by": "no bond or hydrogen bond, going by distances", "shortest_distances_Å": {"its H to an inhibitor's C": 2.44}, "height_of_its_Hf_above_the_undisturbed_layer's_highest_heavy_atom_Å": 1.2, "bader_charge_of_the_bound_molecule_e": -0.01, "binding_energy_eV": {"r²SCAN+rVV10": -1.16, "rev-vdW-DF2": -0.9, "optB88-vdW": -1.51, "HSE06-D3(BJ)": -1.2, "ωB97M-V": -1.4, "spread": "0.61 eV (53%)"}, "vibrations": "estimated", "desorption": {"log10_prefactor_per_second_at_250_C": 20.8, "log10_rate_constant_per_second": {"r²SCAN+rVV10": [8.4, 10.8, 12.4], "rev-vdW-DF2": [11.4, "at once", "at once"], "optB88-vdW": [4.1, 7.3, 9.5], "HSE06-D3(BJ)": [7.9, 10.4, 12.0], "ωB97M-V": [5.4, 8.4, 10.4], "spread": [7.3, null, null]}}}, "fastest_reaction_by_r²SCAN+rVV10_at_250_C": {"equation": "O–H* + Hf(OtBu)₄ → O–Hf(OtBu)₃* + tBuOH", "doubts": ["Some of these results are doubtful; see the notes after them."], "sort": "exchange of its OtBu with the face's O–H", "lengths_at_its_top_Å": {"O–H, parting": 1.19, "H–O, forming": 1.23, "Hf–O, forming": 2.37}, "desorption_barrier_of_the_by_product_eV": {"r²SCAN+rVV10": 0.65, "rev-vdW-DF2": 0.44, "optB88-vdW": 0.74, "HSE06-D3(BJ)": 0.52, "ωB97M-V": 0.8, "spread": "0.36 eV (55%)"}, "vibrations": "calculated and estimated", "log10_prefactor_per_second_at_250_C": 10.9, "notes_on_the_results": {"doubts": ["Its saddle wasn't followed down to the reactants and the products.", "The search drew one of the face's own O atoms 2.3 Å up, and the energies include that. No barrier to that was calculated.", "The search drew one of the face's own O atoms 2.4 Å up in the products, and the energies include that. No barrier to that was calculated.", "Other bonds changed too, or an inhibitor was pushed up, and the energies include that."]}}, "log10_rate_of_the_fastest_reaction_per_site_per_second": {"r²SCAN+rVV10": [-11.5, -10.4, -9.8], "rev-vdW-DF2": [-14.0, -12.7, -11.8], "optB88-vdW": [-6.1, -5.4, -5.5], "HSE06-D3(BJ)": [-12.2, -11.2, -10.5], "ωB97M-V": [-9.3, -8.3, -7.9], "spread": [7.9, 7.3, 6.3]}, "other_reactions": [{"equation": "[C₆H₆N]* + Hf(OtBu)₄ → OtBu* + [C₆H₆N]Hf(OtBu)₃, where the inhibitor's group is in square brackets", "doubts": ["Some of these results are doubtful; see the notes after them."], "notes_on_the_results": {"doubts": ["Its saddle is so flat that the precursor's and the reacting atoms' vibrations show no unstable mode, so it may be only a shoulder.", "Other bonds changed too, or an inhibitor was pushed up, and the energies include that."]}}], "notes_on_the_results": {"doubts": ["The bound precursor comes within 2.5 Å of its periodic image, so its energy includes that contact."]}}}, "comparison": {"about": "These are calculated steps on ideal slabs, and no forecast of whether or where a film grows, even where the methods agree. A rule that we built on such steps called 22 of 50 published cases of selective deposition rightly (44%), where always saying “no selectivity” gets 25. What follows comes from the same states as the rates above. The precursor's uptake is how often an empty site gains it for at least a second. Where the bound molecule stays that long, every collision is assumed to count, less any that a calculated saddle before that state turns back. Otherwise it's the collisions times the chance of its likeliest reaction that leaves its central atom there. It has a range where a product can fall back or carry that atom off, or where the whole molecule, if it ignored its neighbours, would fill most sites but leaves within a second, as the further step that uses that state up takes a second or no time. Where r²SCAN+rVV10 has a by-product leave within that second, its calculated exit is the further step, and gives no range. By our own criterion the inhibitor stays where a lone molecule takes the layer's form within 100 s at 100 Pa, and then can't return to the gas within a second. A form that loses an H to a metal, or an acidic one to a bare metallic nitride's N or a metal's adsorbed O (whose hop to the metal is assumed), stays instead unless it's over 0.2 eV uphill in free energy, with that H adsorbed or gone as H₂ at 0.1 Pa, and always where we lack the H's energy. The layer is then taken to be complete, unless heat removes one of its molecules, or takes one over the top of a scission on a metal (other than a β hydrogen's), within a second, which may only thin it, and the precursor then has no rate. Nor has it where a form that wouldn't last crosses such a top, or loses one of two fragments other than H, sooner than it returns to the gas. Otherwise, where no form stays the surface is taken to be clean, though a few molecules may still break there, and where only another form does, whose layer wasn't calculated, the precursor has no rate. A layer is full by our own cut-off on what a further molecule gains, and a missing molecule's site is as it was before the inhibitor came. Further bonds, cross-links and reactions of a molecule's leftover ligands are left out, and only a few sorts of loss were searched. A form that has given off a by-product is assumed not to return, though on a hydroxylated oxide it might, by taking a neighbouring OH's proton.", "the_inhibitor's_fate": {"Cu(111)": {"note": "These leave out its decomposition, which has no calculated rate.", "r²SCAN+rVV10": ["stays but may not fill its layer", "stays only if its by-product can't return", "doesn't stay"], "rev-vdW-DF2": ["doesn't stay", "doesn't stay", "doesn't stay"], "optB88-vdW": ["doesn't stay", "doesn't stay", "doesn't stay"]}, "HfO₂": {"r²SCAN+rVV10": ["thins or decomposes", "thins or decomposes", "thins or decomposes"], "rev-vdW-DF2": ["thins or decomposes", "thins or decomposes", "thins or decomposes"], "optB88-vdW": ["thins or decomposes", "thins or decomposes", "thins or decomposes"], "HSE06-D3(BJ)": ["thins or decomposes", "thins or decomposes", "thins or decomposes"], "ωB97M-V": ["reacts too slowly to stay", "thins or decomposes", "thins or decomposes"]}}, "log10_of_the_precursor's_uptake_on_Cu(111)_over_that_on_HfO₂": {"without the inhibitor": {"r²SCAN+rVV10": [0.0, -1.0, "-3.9 to -0.2"], "rev-vdW-DF2": [-5.1, "-7.8 to -4.9", "-9.4 to -5.1"], "optB88-vdW": [-0.5, "-4.0 to -1.0", "-6.5 to -2.1"], "spread": [5.1, 6.8, 5.5]}}, "at_250_C": {"the inhibitor": "By r²SCAN+rVV10, on Cu(111) the inhibitor stays only if its by-product can't return, and on HfO₂ it thins or decomposes. On Cu(111) the layer's form lasts only if the H that it loses is carried off. On Cu(111) H₂O removes a better-held molecule of the layer in about 10^-1 s (C₆H₆N* + H₂O → aniline + OH*, +0.2 eV), which may only thin it, as it's crowded. What that leaves can differ from the calculated gap. On Cu(111) the full layer's free energy is about 1.7 eV a cell above that of the clean face, with its by-product at 0.1 Pa, so it may not fill. On Cu(111) no rate is given for the layer's loss by heat. On HfO₂ heat removes a better-held molecule of the layer in very roughly 10^-5 s (C₆H₆N* + H* → aniline, +1.1 eV). What that leaves can differ from the calculated gap. On HfO₂ H₂O removes a better-held molecule of the layer in very roughly 10^-4 s (C₆H₆N* + H₂O → aniline + OH*, -0.2 eV). What that leaves can differ from the calculated gap. By rev-vdW-DF2 and optB88-vdW, on Cu(111) it doesn't stay.", "without the inhibitor": "By r²SCAN+rVV10, on Cu(111) the precursor is taken up by reacting (Hf(OtBu)₄ → Hf(OtBu)₃* + OtBu*), at about 10^3 s⁻¹. On HfO₂ the precursor is taken up by reacting (O–H* + Hf(OtBu)₄ → O–Hf(OtBu)₃* + tBuOH), at about 10^4 s⁻¹. Its calculated uptake is at least tenfold faster on HfO₂ by all 3 methods. It's over 1 s⁻¹ on both by r²SCAN+rVV10 and optB88-vdW."}}, "run_times": {"about": "Measured hours of all the calculations that this pair draws on, most of which other records share. A card is a GPU.", "programs": ["dft", "dft", "PET-MAD-S 1.6.0", "dft-python", "simple-dftd3 1.7"], "r²SCAN+rVV10": {"core_hours": 4636.12}, "rev-vdW-DF2": {"core_hours": 383.45}, "optB88-vdW": {"core_hours": 390.82}, "HSE06-D3(BJ)": {"core_hours": 81.46, "card_hours": 0.36}, "ωB97M-V": {"core_hours": 177.24, "card_hours": 0.97}, "searches, and other runs": {"core_hours": 1495.75, "card_hours": 0.42}}}